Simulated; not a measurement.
{"formula": "PdSO4", "space_group": "C2/c", "property": "point defect", "of": {"defect": "interstitial Cu"}, "method": {"name": "r²SCAN supercell at one k-point, searched from several starting structures in PBEsol, corrected for its size, and set against HSE06's band edges", "program": "VASP 6.6.1, with our DFT code for the band edges and the permittivity, and pydefect 0.10.1 for the correction", "known_error": "Twenty-nine levels of Ti to Cu, nearly all in tetrahedral semiconductors, were 0.2 eV from measured ones on average, but both in gaps of over 3.5 eV were 0.8 too high; formation energies were 0.5 eV off for Schottky and Frenkel pairs, nearly all in halides, and a like calculation of neutral oxygen vacancies was 0.8 eV off."}, "notes": ["Charges from +3 to −1 were calculated, in a supercell of 48 atoms whose images lie 9.6 Å apart. There, at one mean-value k-point, away from Γ, VASP relaxed eleven defect structures with PBEsol, and then, with r²SCAN, the best at each charge that the defect held. A relaxation stops, often at its first step in the second functional, once it is predicted to gain under 4 meV more in the first or 8 meV in the second, and that gain is counted. One that runs out of steps may have up to 50 meV left. The size correction (after Kumagai and Oba) uses a static permittivity of 5.1 to 6.4 by axis.", "Where Cu has a partly filled d or f shell, its levels are less sure, since r²SCAN misplaces such a shell. This method has missed carriers that trap themselves on low-spin Co in its oxides, so it may miss one on Pd here, and a level near a band edge may in truth be deeper.", "O₂ is taken as no richer than at 1000 K and 1 bar, and all else is at 0 K.", "Each charge's spin was chosen at a k-point that splits degenerate levels, and in PBEsol unless another came close there, so a higher one may be the true one. Only its likeliest places were calculated, so a lower one may have been missed. Only the nearest neighbours are listed, so longer bonds may be left out. In such a compound of Pd, HSE06's gap may be too wide as well as too narrow, and the levels' depths err with it. The edges' error also passes into the formation energies of charged states, and of those with a shallow or localised carrier.", "The remaining notes are on the crystal's structure and ground state.", "In our tests on compounds of Rh, Ir, Pd, Pt or Au with oxygen or a halogen, the gap in r²SCAN was typically 30 to 50% narrower than HSE06's, which may itself be too wide."], "caution": "Some of these results are doubtful; see the notes after them.", "structure": {"cell": {"a": 7.471, "b": 6.02, "c": 7.691, "beta": 99.67}, "sites": [["Pd", "4c", 0.25, 0.25, 0], ["S", "4e", 0, 0.0779, 0.25], ["O", "8f", 0.0135, 0.2173, 0.0932], ["O", "8f", 0.1682, 0.0577, 0.7856]], "relaxed_in": "r²SCAN", "starting_structure": "a calculated one from the Materials Project"}, "values": {"host_band_gap_eV": 3.15, "stable_charges": [1, 0], "further_charges_may_be_stable": true, "transition_levels": [{"charges": "+1/0", "above_valence_band_eV": 1.88, "below_conduction_band_eV": 1.27}], "formation_energy_with_fermi_level_at_valence_band_top_eV": {"+1": 0.22, "0": 2.1}, "formation_energy_with_fermi_level_in_mid_gap_eV": 1.79, "growth_for_these_energies": {"favours_the_defect": "most", "chemical_potentials_from_elements_at_0_K_eV": {"Cu": -0.95}, "in_equilibrium_with": ["elemental Pd", "solid CuSO₄ from the Materials Project"]}, "unpaired_electrons": {"+1": 0, "0": 1}, "capture_of_a_carrier": {"charge_before": 0, "captures": "hole", "zero_phonon_line_eV": 1.88, "relaxation_energy_eV": 0.68, "mean_phonon_energy_meV": 71, "huang_rhys_factor": 9.5, "classical_barrier_to_nonradiative_capture_eV": 0.53, "emission_peak_if_radiative_eV": 1.2, "emission_width_at_300_K_eV": 0.55}}, "ground_state": {"method": "r²SCAN", "program": "our DFT code", "energy_above_hull_meV_per_atom": 9, "magnetic_order": "none"}, "notes_on_the_results": {"notes": ["Aligned by the mean electrostatic potential, HSE06's valence-band top lies 1.03 eV below r²SCAN's, and its conduction-band bottom 0.70 eV above r²SCAN's, whose gap is 1.43 eV with the supercell's settings. Unless it is said below, a deep level stays put while those edges move, so its depth changes by that edge's shift.", "It isn't clear whether one of its orbitals shifts with a band edge from r²SCAN to HSE06, which leaves its level (+2/+1) unsettled.", "At a charge of +1, it has 2 O at 1.89 to 1.95 Å. At a charge of 0, with one unpaired electron and 79% of the atoms' spin on one Pd, it has 2 O at 1.90 to 1.95 Å. At a charge of +2, with one unpaired electron and 42% of the atoms' spin on one Cu, it has 3 O at 1.89 to 2.14 Å.", "From its element at 0 K, whatever else that would form, it costs 0.95 eV less.", "At a charge of 0 the defect can capture a hole from the valence-band top, which frees 1.88 eV. The atoms then move, by 2.6 amu^½ Å in mass-weighted distance, and give 0.68 eV to phonons, so the emission peaks at 1.20 eV. Of that relaxation, 0.17 eV is the correction for the cell's size, mostly for the ions' polarisation beyond it. The motion and its forces are only those within the cell. By the forces that set off that motion, the phonons' mean energy is 71 meV, and so the Huang–Rhys factor is 9.5. That makes the band 0.52 eV wide at half its height in the cold, and 0.55 eV at 300 K. The two states' parabolas cross 0.53 eV up, which is the classical barrier to capture without light. Any error in HSE06's gap passes into these energies. Stiff modes rule the phonons' mean energy, so the Huang–Rhys factor is a lower bound. This isn't the light of a transition within Cu's own d or f shells, which wasn't calculated. In our tests in GaN, this method's emission peaks were 0.15 to 0.9 eV too low.", "The energy at a charge of +2 turns on whether one of its orbitals shifts with a band edge from r²SCAN to HSE06, so neither that nor its levels are settled. Whether a charge more positive than +1 is stable isn't known, since that turns on an energy that this method can't give.", "These numbers aren't settled, and are only for information. With the Fermi level at the valence-band top, the formation energy came out at −0.18 eV at a charge of +2. Counted from the valence-band top, the runs put the level (+2/+1) at 0.40 eV.", "The remaining notes are on the crystal's structure and ground state.", "The crystal lies 9 meV per atom above another structure of this formula, one from OQMD in space group P4_2/m."]}, "run_times": {"this_property": ["Our DFT code, r²SCAN single point (12 atoms, 63 k-points): 6 s on 4 vCPUs (Intel Xeon Platinum 8488C).", "Our DFT code, HSE06 single point (12 atoms, 108 k-points): 41 s on 16 vCPUs (Intel Xeon).", "Our DFT code, r²SCAN single point with band energies (12 atoms, 108 k-points, bands at 4 k-points): 6 s on 4 vCPUs (AMD EPYC 9R45).", "Our DFT code, r²SCAN DFPT Γ-point phonons, permittivity and Born charges with their ground state (12 atoms, 147 k-points, further k-points of its own for the field's response): 6.8 min on 4 vCPUs (AMD EPYC 7R43).", "pydefect, finite-size charge corrections, 15 runs: 2 to 3 s each on 4 vCPUs (AMD EPYC), summing to 36 s.", "Its runs, timed or not, include those on the perfect crystal, and any on an element, but not those behind its hull of competing phases."]}}